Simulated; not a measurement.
{"formula": "Ba2Cu2SbP", "space_group": "P-6m2", "property": "relaxed structure and formation energy", "method": {"name": "r²SCAN+rVV10", "program": "dft"}, "notes": ["A learned potential took the relaxation's first steps, and DFT finished it. No distortion of lower symmetry was looked for, except any that an order of spins or orbitals brings, so the crystal may be unstable against one.", "The values with spin–orbit coupling rest on a further run, with no atom moved. All the others leave it out.", "The hull is built from a list of measured and predicted phases of these elements, in the same method. Most of those were relaxed by a learned potential and then loosely by DFT, which in a few left the potential's cell as it was.", "In our tests the cohesive energies of 22 transition metals missed by 0.4 eV per atom on average, and a compound carries its elements' errors in proportion.", "The states at the Fermi level are averaged over about 0.1 eV.", "A label such as Cu1 counts that element's sites, in the structure's order.", "The formation energy is relative to bcc Ba, fcc Cu, rhombohedral Sb and black P (measured enthalpies usually start from red P or else from white P, which lies higher).", "Our list of phases has no other structure of this formula, so none was compared."], "values": {"formation_energy_eV_per_atom": -0.826, "energy_above_hull_meV_per_atom": 41, "cohesive_energy_eV_per_atom": 4.0, "band_gap_eV": 0.0, "states_at_fermi_level_per_eV_per_atom": 0.16, "unenhanced_sommerfeld_coefficient_mJ_per_K2_per_mol_of_atoms": 0.38, "density_g_per_cm3": 5.91, "volume_Å3_per_atom": 25.96, "magnetic_order": "none", "formation_energy_with_spin_orbit_eV_per_atom": -0.826, "band_gap_with_spin_orbit_eV": 0.0, "states_at_fermi_level_with_spin_orbit_per_eV_per_atom": 0.16, "dimensions_of_bonding": 3, "is_polar": false, "nearest_neighbours_Å": {"Cu–P": 2.53, "Cu–Sb": 2.53, "Ba–Cu": 3.36}, "neighbours": {"Ba": "6 Cu (3 at 3.36 and 3 at 3.54 Å), 3 P at 3.36 Å and 3 Sb at 3.54 Å", "Cu1": "3 P at 2.53 Å and 6 Ba at 3.36 Å [CuP₃ trigonal plane]", "Cu2": "3 Sb at 2.53 Å and 6 Ba at 3.54 Å", "Sb": "3 Cu at 2.53 Å and 6 Ba at 3.54 Å", "P": "3 Cu at 2.53 Å and 6 Ba at 3.36 Å"}, "lowest_mixture_of_other_formulas": [{"formula": "BaCuP", "space_group": "P6_3/mmc", "share_of_atoms": 0.5, "formation_energy_eV_per_atom": -0.897, "structure_is_from": "the Materials Project"}, {"formula": "BaCuSb", "space_group": "P6_3/mmc", "share_of_atoms": 0.5, "formation_energy_eV_per_atom": -0.837, "structure_is_from": "the Materials Project"}], "energy_above_that_mixture_meV_per_atom": 41}, "structure": {"cell": {"a": 4.387, "c": 9.348}, "sites": [["Ba", "2g", 0, 0, 0.2357], ["Cu", "1c", "1/3", "2/3", 0], ["Cu", "1f", "2/3", "1/3", 0.5], ["Sb", "1d", "1/3", "2/3", 0.5], ["P", "1e", "2/3", "1/3", 0]], "relaxed_in": "r²SCAN+rVV10", "before_relaxation": {"source": "a calculated one from the Open Quantum Materials Database", "space_group": "P-6m2", "cell": {"a": 4.444, "c": 9.456}, "sites": [["Ba", "2g", 0, 0, 0.2356], ["Cu", "1c", "1/3", "2/3", 0], ["Cu", "1f", "2/3", "1/3", 0.5], ["Sb", "1d", "1/3", "2/3", 0.5], ["P", "1e", "2/3", "1/3", 0]]}}, "notes_on_the_results": {"notes": ["Through its 3 P, Ba shares a face with 1 Ba, edges with 3 Cu, and corners with 12 Ba (Ba–P–Ba 82 to 136°) and 3 Cu. Through its 3 P, Cu1 shares edges with 6 Ba, and corners with 6 Ba and 6 Cu (Cu–P–Cu 120°). That count leaves out Sb.", "No lower state came from starting with parallel spins.", "It has no gap, as the valence and conduction bands overlap, by at least 0.50 eV.", "With spin–orbit coupling it has no gap, as the valence and conduction bands overlap by at least 0.60 eV. Without it there is none, as they overlap by at least 0.50 eV. The two overlaps come from different k-points, so a change in them needn't all be the coupling's."], "on_the_method": {"known_error": "On compounds with a large volume per atom in our tests, it missed measured formation enthalpies by 0.06 eV per atom and volumes by 1.7% on average. Its competing phases and elements may have used any of our builds. Put on one zero, their energies agreed within 0.13 meV per atom in nine of ten, but about one magnetic run in fifty ended in another state."}}, "run_times": {"relaxation_and_ground_state": ["The learned potential PET-MAD, first guess at the structure, which DFT may not use (6 atoms): 12 s on 4 vCPUs (AMD EPYC).", "r²SCAN+rVV10 single point, 5 runs (6 atoms): from 7 s (256 k-points, light settings) to 17 s (726 k-points) on 4 vCPUs (AMD EPYC), summing to 60 s.", "r²SCAN+rVV10 relaxation (6 atoms, 324 k-points, 5 steps): 17 s on 4 vCPUs (AMD EPYC).", "r²SCAN+rVV10 single point with band energies, 3 runs (6 atoms, 405 k-points): from 11 s (bands at 10 k-points) to 26 s (bands at 128 k-points) on 4 vCPUs (AMD EPYC), summing to 52 s.", "r²SCAN+rVV10 single point with band energies (6 atoms, 405 k-points, bands at 360 k-points): 16 s on 16 vCPUs (AMD EPYC).", "r²SCAN+rVV10 single point with density of states (6 atoms, 147 k-points, 1,176-point k-mesh for the density of states): 21 s on 4 vCPUs (AMD EPYC).", "r²SCAN+rVV10+SOC single point with density of states (6 atoms, 147 k-points, 1,176-point k-mesh for the density of states): 16 s on 16 vCPUs (AMD EPYC).", "r²SCAN+rVV10+SOC single point with band energies (6 atoms, 147 k-points, bands at 10 k-points): 11 s on 16 vCPUs (AMD EPYC).", "Together these used 22 vCPU-minutes."]}}